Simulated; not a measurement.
{"formula": "Sc2CuGa2", "space_group": "P4/mbm", "property": "Bader charges", "method": {"name": "r²SCAN, with Bader's analysis of the density", "program": "our DFT code", "known_error": "In our tests on over 100 crystals, our DFT code's and VASP's mean charges of an element differed by 0.01 e in the median, and by about 0.3 e at most, in perchlorates, where our DFT code's match a calculation with all the electrons."}, "notes": ["A Bader charge is not an oxidation state: in a salt it's usually smaller, and in an alloy it also counts how the atoms share the space.", "Our own script averages the atoms' charges, and gives any maximum of the density on a bond between two like atoms of a non-metal or metalloid to those atoms.", "Electrons between the atoms, as in an electride, count as an atom's unless the density has a maximum there."], "values": {"mean_charges_e": {"Sc": 1.48, "Cu": -0.74, "Ga": -1.1}, "mean_basin_volumes_Å3": {"Sc": 12.2, "Cu": 20.1, "Ga": 22.1}}, "structure": {"cell": {"a": 6.478, "c": 4.226}, "sites": [["Sc", "4g", 0.1681, 0.6681, 0], ["Cu", "2b", 0, 0, 0.5], ["Ga", "4h", 0.3612, 0.8612, 0.5]], "relaxed_in": "r²SCAN", "starting_structure": "a calculated one from the Alexandria database"}, "ground_state": {"method": "r²SCAN", "program": "our DFT code", "energy_above_hull_meV_per_atom": 63, "magnetic_order": "none"}, "notes_on_the_results": {"notes": ["The remaining notes are on the crystal's structure and ground state.", "Another structure of this formula, one from Alexandria in space group C2/m, lies 50 meV per atom below the crystal."]}, "run_times": {"this_property": ["Our DFT code, r²SCAN single point with Bader charges (10 atoms, 504 k-points): 30 s on 4 vCPUs (Intel Xeon)."]}}